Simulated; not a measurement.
{"formula": "Pr3Ni", "space_group": "Pnma", "property": "orbital make-up of the electronic states", "method": {"name": "r²SCAN, with Löwdin's projections of the states", "program": "our DFT code", "known_error": "In our tests on 61 crystals, our DFT code and VASP agreed within 0.05 eV on a centre and 1 point on a share nine times in ten, but another choice of orbitals often changes a share by 10 to 60% of itself, and typically moves a centre by 0.1 eV, or by 0.3 for an early metal's d and 0.7 for a metal's p."}, "notes": ["Our DFT code projects the states on free atoms' orbitals, made orthogonal by Löwdin's method, and our own script averages over energy, so counts and shares are approximate.", "A shell's centre is the mean energy of the middle 80% of its filled states, over all its element's atoms, and its marks are the means around their 10% and 90% points. Its count includes its share of the bonds, so a formally empty shell has one too.", "Energies are from the Fermi level, and states are counted down to −12 eV, or −17 for Pr 5d. A shell may have gaps between its marks, so its centre is a mean and needn't be a level. Weight in a distant band can pull a mark far out, and the centre too.", "Densities of states are of both spins, and are converged to about 5%, except beside narrow peaks and in dips. Those at the Fermi level are averaged over about 0.1 eV, so beside a steep edge they take in its tail.", "The rest of the states lies in shells that aren't named, such as most elements' outer s, or in no orbital, as between the atoms. Most metals' empty p shells aren't projected on, so their neighbours' counts and shares take in part of that weight.", "The d shell of Pr is wide enough to take in part of the neighbours' states, so its weight in the filled states and at the Fermi level can be too high.", "The remaining notes are on the crystal's structure and ground state.", "Pr is calculated as trivalent, with its 4f electrons held in the core, so their moment and levels are left out. Its PAW file is pslibrary's, regenerated with an added f projector that was set by agreement with VASP."], "caution": "The crystal's structure or ground state is in some doubt; see the notes after the results.", "structure": {"cell": {"a": 7.067, "b": 10.141, "c": 6.609}, "sites": [["Pr", "4c", 0.0351, 0.25, 0.1454], ["Pr", "8d", 0.1714, 0.0683, 0.6778], ["Ni", "4c", 0.3856, 0.25, 0.935]], "relaxed_in": "r²SCAN", "starting_structure": "a calculated one from the Materials Project"}, "values": {"filled_shells": {"Pr 5d": {"electrons_per_atom": 2.3, "centre_eV": -1.29, "lower_mark_eV": -2.7, "upper_mark_eV": -0.2}, "Ni 3d": {"electrons_per_atom": 8.8, "centre_eV": -1.99, "lower_mark_eV": -2.3, "upper_mark_eV": -1.4}}, "states_at_the_fermi_level_per_eV_per_atom": 0.93, "mean_states_per_eV_per_atom_in_ranges_from_the_fermi_level": {"−1.5 to 0 eV": 0.98, "−0.3 to 0 eV": 1.0, "0 to 0.3 eV": 1.1, "0 to 1.5 eV": 1.27}, "shares_at_the_fermi_level_percent": {"Pr 5d": 79, "Ni 3d": 8, "the rest": 14}, "states_at_the_fermi_level_per_eV_per_atom_of_its_element": {"Pr 5d": 0.98, "Ni 3d": 0.29}}, "ground_state": {"method": "r²SCAN", "program": "our DFT code", "energy_above_hull_meV_per_atom": 0, "magnetic_order_without_4f_moments": "ferromagnetic", "kind_of_order_is_decided_in_this_method": false}, "notes_on_the_results": {"notes": ["Within 1.5 eV of the Fermi level the density of states, per eV and atom and averaged over about 0.1 eV, is highest (1.73) at +1.20 eV. Within 1.5 eV of the Fermi level it is lowest (0.81) at the lower end of that range.", "The remaining notes are on the crystal's structure and ground state.", "The magnetic order is undecided, since a rougher run with opposed spins, which are slight within the atomic spheres, ended near or below parallel spins and wasn't followed up. DFT often gives a metal weak moments, outside its 4f shells, that the real one lacks, so this one's may not be real."]}, "run_times": {"this_property": ["Our DFT code, r²SCAN single point with density of states (16 atoms, 120 k-points, 700-point k-mesh for the density of states, spin-polarised): 3.4 min on 16 vCPUs (AMD EPYC)."]}}